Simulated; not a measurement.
{"formula": "S", "space_group": "Fddd", "property": "relaxed structure and formation energy", "method": {"name": "r²SCAN+rVV10", "program": "dft", "known_error": "On crystals of molecules or chains in our tests, it missed measured formation enthalpies by 0.07 eV per atom and volumes by 3% on average. Its competing phases and elements may have used any of our builds. Put on one zero, their energies agreed within 0.13 meV per atom in nine of ten, but about one magnetic run in fifty ended in another state."}, "notes": ["The hull is built from a list of measured and predicted phases of these elements, in the same method. Most of those were relaxed by a learned potential and then loosely by DFT, which in a few left the potential's cell as it was.", "A label such as S1 counts that element's sites, in the structure's order.", "A crystal with this formula and space group has been made, but this one began from another, predicted structure, and needn't have the same arrangement of atoms.", "The gap in r²SCAN+rVV10 is typically 20 to 30% too narrow, by our tests."], "structure": {"origin_choice": 2, "cell": {"a": 4.848, "b": 11.63, "c": 18.46}, "sites": [["S", "16f", 0.125, 0.2749, 0.125], ["S", "16g", 0.125, 0.125, 0.3113]], "relaxed_in": "r²SCAN+rVV10", "before_relaxation": {"source": "a calculated one from the Alexandria database", "space_group": "Fddd", "origin_choice": 2, "cell": {"a": 5.175, "b": 12.472, "c": 20.221}, "sites": [["S", "16f", 0.125, 0.2841, 0.125], ["S", "16g", 0.125, 0.125, 0.3188]]}}, "values": {"formation_energy_eV_per_atom": 0.086, "energy_above_hull_meV_per_atom": 86, "cohesive_energy_eV_per_atom": 2.99, "band_gap_eV": 1.76, "gap_is_direct": false, "least_direct_gap_eV": 1.8, "density_g_per_cm3": 1.64, "volume_Å3_per_atom": 32.52, "magnetic_order": "none", "dimensions_of_bonding": 1, "is_polar": false, "nearest_neighbours_Å": {"S–S": 2.05}, "neighbours": {"S1": "2 S at 2.05 Å (111° apart)", "S2": "2 S at 2.05 Å (110° apart)"}}, "measured": ["Measured on S (native sulfur, Fddd): band gap 2.6 eV (approximate).", "Measured on S (orthorhombic, Fddd): band gap 2.6 eV.", "Measured on S (orthorhombic, Fddd): cohesive energy 2.85 eV per atom.", "Measured on S (S7): density 2.09 g/cm³.", "Measured on S (fibrous pseudo-hexagonal, low-pressure form): density 2.01 g/cm³.", "Measured on S (phase not stated): density 2.08 g/cm³ (one of several solid forms).", "Measured on S (monoclinic, P21/c): formation enthalpy 0.071 kcal/mol (298.15 K).", "Measured on S (β (monoclinic), P21/c): formation enthalpy 0.3 kJ/mol.", "Measured on S (monoclinic, P21/c): formation enthalpy 0.29 kJ/mol, or 0.00301 eV/atom (298 K, relative to rhombic S).", "Measured on S (P2/c): volume 26.34 Å³/atom (diffraction)."], "notes_on_the_results": {"notes": ["DFT reaches this structure both by itself and after a learned potential has taken the relaxation's first steps. No distortion of lower symmetry was looked for, except any that an order of spins or orbitals brings, so the crystal may be unstable against one.", "The strongest bonds, judged by their lengths, form chains, and the shortest contact between those is S–S at 3.49 Å.", "The formation energy is relative to orthorhombic S₈.", "Another structure of this formula, a measured one (COD 9011362) in space group Fddd too, made of separate S₈ molecules, lies 86 meV per atom below the crystal. That structure has a formation energy of 0.000 eV per atom and 25.2 Å³ per atom, and is listed with 32 atoms in its primitive cell. On its own mesh of k-points, that structure's gap is 2.2 eV in r²SCAN+rVV10.", "No moments survive from a start with parallel spins.", "The band gap is indirect, from Γ to a point near k = (0, 0.3, 0). At their nearest, the two edges' k-points lie 0.16 Å⁻¹ apart. The least direct gap lies at Γ. Here k is in the reciprocal axes of the conventional cell."]}, "run_times": {"relaxation_and_ground_state": ["The learned potential PET-MAD, first guess at the structure, which DFT may not use (8 atoms): 8 s on 4 vCPUs (AMD EPYC).", "r²SCAN+rVV10 single point, 2 runs (8 atoms, spin-polarised): 9 s (45 k-points) and 13 s (48 k-points) on 4 vCPUs (Intel Xeon).", "r²SCAN+rVV10 relaxation, 3 runs (8 atoms): from 11 s (20 k-points, 6 steps) to 19 s (48 k-points, 9 steps) on 4 vCPUs (Intel Xeon), summing to 41 s.", "r²SCAN+rVV10 relaxation (8 atoms, 160 k-points, 2 steps): 6 s on 16 vCPUs (Intel Xeon).", "r²SCAN+rVV10 single point with band energies (8 atoms, 48 k-points, bands at 72 k-points): 6 s on 16 vCPUs (Intel Xeon).", "r²SCAN+rVV10 single point with band energies (8 atoms, 48 k-points, bands at 16 k-points): 9 s on 4 vCPUs (Intel Xeon).", "Together these used 8.5 vCPU-minutes."]}}